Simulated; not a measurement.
{"formula": "CaLa2GeO6", "space_group": "R-3", "property": "effective masses", "method": {"name": "r²SCAN without spin–orbit coupling or phonons, as the bare bands' conductivity masses, averaged over each edge's carriers at 300 K", "program": "The DFT code and BoltzTraP2 26.3.1"}, "notes": ["A carrier's mass is the harmonic mean over directions.", "The distance to the next band is the least at one k-point, among the states within 0.1 eV of the edge.", "Coordinates of k are in the reciprocal axes of the conventional cell.", "The remaining notes are on the crystal's structure and ground state.", "The gap in r²SCAN is typically 20 to 30% too narrow, by our tests."], "caution": "Some of these results are doubtful; see the notes after them.", "structure": {"cell": {"a": 5.782, "c": 13.588}, "sites": [["Ca", "3a", 0, 0, 0], ["La", "6c", 0, 0, 0.2573], ["Ge", "3b", 0, 0, 0.5], ["O", "18f", 0.039, 0.4316, 0.2473]], "relaxed_in": "r²SCAN", "starting_structure": "a calculated one from the Alexandria database"}, "values": {"electron_mass_mₑ": 7.7, "electron_masses_by_direction_mₑ": {"in the ab plane": 7.2, "along c": 9.0}, "electron_density_of_states_mass_mₑ": 11, "effective_density_of_conduction_states_at_300_K_per_cm3": 8.8e+20, "conduction_bottom_at": "zone-boundary point k = (0, 0.5, 1)", "distance_to_the_next_conduction_band_eV": 0.02, "hole_mass_mₑ": 1.5, "hole_masses_by_direction_mₑ": {"in the ab plane": 1.5, "along c": 1.6}, "hole_density_of_states_mass_mₑ": 3.5, "effective_density_of_valence_states_at_300_K_per_cm3": 1.7e+20, "valence_top_at": "zone-boundary point k = (0.5, 0, 0.5)", "distance_to_the_next_valence_band_eV": 0.34}, "ground_state": {"method": "r²SCAN", "program": "dft", "energy_above_hull_meV_per_atom": 58, "magnetic_order": "none"}, "notes_on_the_results": {"notes": ["HSE06 puts the conduction bottom at Γ, so the electrons' masses may differ from these."], "on_the_method": {"known_error": "We have no test on bands as narrow as its electrons', whose masses depend strongly on the functional, and whose real carriers often hop as small polarons, while in our tests the holes' masses of nine semiconductors were 13% off HSE06's."}}, "run_times": {"this_property": ["r²SCAN single point with band energies (10 atoms, 4×4×4 k-mesh, bands at 74 k-points): 15 s on 4 vCPUs (Intel Xeon).", "r²SCAN single point with band energies, 4 runs (10 atoms, 4×4×4 k-mesh): from 9 s (bands at 297 k-points) to 16 s (bands at 320 k-points) on 16 vCPUs (Intel Xeon), summing to 52 s.", "BoltzTraP2, band interpolation and Boltzmann transport (10 atoms, 13 bands, 592 irreducible k-points): 13 s on 4 vCPUs (AMD EPYC).", "Together these used 16 vCPU-minutes."]}}